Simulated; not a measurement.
{"formula": "TiNbB2", "space_group": "Amm2", "property": "plasma frequency and Fermi velocity", "method": {"name": "r²SCAN", "program": "The DFT code and BoltzTraP2 26.3.1", "known_error": "In our tests on 28 metals, its plasma frequencies missed the measured ones by 13% in the median and were mostly too high, most of all in the magnets Fe and FeSn, at 1.7 and 2.6 times the measured."}, "notes": ["BoltzTraP2 interpolated the bands from 696 irreducible k-points. The sums over the Fermi surface are at 300 K, without spin–orbit coupling. The plasma frequency is Drude's, unscreened. All electrons are taken to have one mean free path λ, which isn't calculated. Correlations that make electrons heavier are left out."], "values": {"plasma_frequency_eV": 4.76, "rms_fermi_velocity_1e5_m_per_s": 4.88, "resistivity_times_mean_free_path_1e-16_ohm_m2": 11.3, "lowest_plasma_frequency_eV": 3.53, "highest_plasma_frequency_eV": 6.48, "resistivity_times_mean_free_path_along_best_axis_1e-16_ohm_m2": 6.26, "resistivity_times_mean_free_path_along_worst_axis_1e-16_ohm_m2": 19.0}, "structure": {"cell": {"a": 3.095, "b": 3.286, "c": 8.648}, "sites": [["Ti", "2a", 0, 0, 0], ["Nb", "2b", 0.5, 0, 0.2905], ["B", "2a", 0, 0, 0.7012], ["B", "2b", 0.5, 0, 0.5861]], "relaxed_in": "r²SCAN", "starting_structure": "a calculated one from the Materials Project"}, "ground_state": {"method": "r²SCAN", "program": "dft", "energy_above_hull_meV_per_atom": 0, "magnetic_order": "none"}, "notes_on_the_results": {"notes": ["The plasma frequency is 6.48 eV along a, 3.67 along b and 3.53 along c, with a root mean square of 4.76. On their own k-mesh, these sums have 0.40 states per eV and atom at the Fermi level.", "The resistivity times λ is 6.26 × 10⁻¹⁶ Ω m² along a, 18.7 along b and 19.0 along c, with a harmonic mean of 11.3."]}, "run_times": {"this_property": ["r²SCAN single point with band energies, 3 runs (4 atoms, 972 k-points): from 6 s (bands at 696 k-points) to 14 s (bands at 320 k-points) on 4 vCPUs, summing to 33 s.", "BoltzTraP2, band interpolation and Boltzmann transport, 2 runs (4 atoms, 3 bands): 7 s (268 irreducible k-points) and 7 s (696 irreducible k-points) on 4 vCPUs (Intel Xeon).", "Together these used 3.1 vCPU-minutes."]}}